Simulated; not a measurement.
{"formula": "C11H10O4", "space_group": "P-1", "property": "orbital make-up of the electronic states", "method": {"name": "r²SCAN+rVV10, with Löwdin's projections of the states", "program": "our DFT code", "known_error": "In our tests on 61 crystals, our DFT code and VASP agreed within 0.05 eV on a centre and 1 point on a share nine times in ten, but another choice of orbitals often changes a share by 10 to 60% of itself, and typically moves a centre by 0.1 eV, or by 0.3 for an early metal's d and 0.7 for a metal's p."}, "notes": ["Our DFT code projects the states on free atoms' orbitals, made orthogonal by Löwdin's method, and our own script averages over energy, so counts and shares are approximate.", "A shell's centre is the mean energy of the middle 80% of its filled states, over all its element's atoms, and its marks are the means around their 10% and 90% points. Its count includes its share of the bonds, so a formally empty shell has one too.", "Energies are from the valence-band top, and states are counted down to −12 eV. A shell may have gaps between its marks, so its centre is a mean and needn't be a level. Weight in a distant band can pull a mark far out, and the centre too.", "The shares of the highest filled and the lowest empty state are means over any states that are degenerate with them. Those within 0.3 eV can differ, since a flatter band nearby can outweigh that state.", "The rest of the states lies in shells that aren't named, such as most elements' outer s, or in no orbital, as between the atoms.", "The remaining notes are on the crystal's structure and ground state.", "In a crystal of molecules, the gap in r²SCAN+rVV10 was typically 35 to 45% narrower than by G₀W₀ in our tests."], "caution": "Some of these results are doubtful; see the notes after them.", "values": {"filled_shells": {"C 2p": {"electrons_per_atom": 2.7, "centre_eV": -5.04, "lower_mark_eV": -9.7, "upper_mark_eV": -1.1}, "H 1s": {"electrons_per_atom": 0.7, "centre_eV": -5.63, "lower_mark_eV": -10.1, "upper_mark_eV": -2.8}, "O 2p": {"electrons_per_atom": 4.5, "centre_eV": -4.37, "lower_mark_eV": -8.6, "upper_mark_eV": -1.0}}, "shares_within_0.3_eV_of_the_valence_band_top_percent": {"C 2p": 66, "O 2p": 32, "the rest": 2}, "shares_within_0.3_eV_of_the_conduction_band_bottom_percent": {"C 2p": 74, "O 2p": 23, "the rest": 3}, "shares_of_the_highest_filled_state_percent": {"C 2p": 61, "O 2p": 37, "the rest": 2}, "shares_of_the_lowest_empty_state_percent": {"C 2p": 73, "O 2p": 23, "the rest": 4}}, "structure": {"cell": {"a": 6.585, "b": 7.491, "c": 10.231, "alpha": 73.99, "beta": 84.14, "gamma": 74.09}, "sites": [["C", "2i", -0.0203, 0.2678, 0.456], ["C", "2i", 0.1772, 0.2676, 0.476], ["C", "2i", 0.2091, 0.1144, 0.9048], ["C", "2i", 0.2116, 0.1735, 0.1306], ["C", "2i", 0.2315, -0.0183, 0.8276], ["C", "2i", 0.2469, 0.0426, 0.0454], ["C", "2i", 0.2899, 0.7865, 0.8873], ["C", "2i", 0.2868, 0.1529, 0.6029], ["C", "2i", 0.3083, 0.844, 0.1043], ["C", "2i", 0.3299, 0.7164, 0.0262], ["C", "2i", 0.304, 0.3834, 0.3758], ["H", "2i", 0.0975, 0.643, 0.6373], ["H", "2i", 0.1087, 0.8173, 0.4694], ["H", "2i", 0.1216, 0.3697, 0.9175], ["H", "2i", 0.2434, 0.1077, 0.2395], ["H", "2i", 0.2108, 0.4701, 0.2875], ["H", "2i", 0.2984, 0.6886, 0.825], ["H", "2i", 0.3368, 0.7943, 0.2125], ["H", "2i", 0.3699, 0.5633, 0.0716], ["H", "2i", 0.3582, 0.4767, 0.4222], ["H", "2i", 0.4459, 0.2882, 0.343], ["O", "2i", 0.1474, 0.3017, 0.8443], ["O", "2i", 0.1458, 0.3493, 0.0876], ["O", "2i", 0.1676, 0.0491, 0.694], ["O", "2i", 0.4646, 0.1487, 0.6262]], "relaxed_in": "r²SCAN+rVV10", "starting_structure": "a measured one from the Crystallography Open Database"}, "ground_state": {"method": "r²SCAN+rVV10", "program": "our DFT code", "energy_above_hull_meV_per_atom": 245, "magnetic_order": "none"}, "notes_on_the_results": {"notes": ["What a shell has below the lowest energy that is counted, as in the 2s bands of N, O and F, is left out, so its count can be short. That limit may run through a band here, so the marks and centres of H 1s may depend on it.", "The remaining notes are on the crystal's structure and ground state.", "Its volume ends 6% smaller than in the measured structure from which it began. The calculation leaves out thermal and zero-point expansion."]}, "run_times": {"this_property": ["Our DFT code, r²SCAN+rVV10 single point with density of states (50 atoms, 48 k-points, 432-point k-mesh for the density of states): 63 s on 16 vCPUs (AMD EPYC)."]}}